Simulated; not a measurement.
{"formula": "Ag3RuCl8", "space_group": "C222", "property": "Bader charges", "method": {"name": "r²SCAN+rVV10, with Bader's analysis of the density", "program": "our DFT code", "known_error": "In our tests on over 100 crystals, our DFT code's and VASP's mean charges of an element differed by 0.01 e in the median, and by about 0.3 e at most, in perchlorates, where our DFT code's match a calculation with all the electrons."}, "notes": ["Sites are numbered by element in the order of the structure's list, and are given only where an element's atoms differ by 0.05 e or more.", "A Bader charge is not an oxidation state: in a salt it's usually smaller, and in an alloy it also counts how the atoms share the space.", "Our own script averages the atoms' charges, and gives any maximum of the density on a bond between two like atoms of a non-metal or metalloid to those atoms.", "Electrons between the atoms, as in an electride, count as an atom's unless the density has a maximum there.", "The remaining notes are on the crystal's structure and ground state.", "Without a U, r²SCAN+rVV10 can turn an insulating oxide or halide with moments into a metal.", "r²SCAN+rVV10 can give a metal moments that are too large, or that the real one lacks, and can choose the wrong order."], "caution": "The crystal's structure or ground state is in some doubt; see the notes after the results.", "values": {"mean_charges_e": {"Ag": 0.73, "Ru": 1.37, "Cl": -0.45}, "charges_of_unlike_sites_e": {"Cl1": -0.48, "Cl2": -0.42, "Cl3": -0.44}, "mean_basin_volumes_Å3": {"Ag": 18.1, "Ru": 12.5, "Cl": 27.1}}, "structure": {"cell": {"a": 6.953, "b": 10.767, "c": 7.678}, "sites": [["Ag", "2a", 0, 0, 0], ["Ag", "4k", 0.25, 0.25, 0.7594], ["Ru", "2d", 0, 0, 0.5], ["Cl", "4g", 0, 0.2314, 0], ["Cl", "4h", 0, 0.2186, 0.5], ["Cl", "8l", 0.2394, -0.0026, 0.7118]], "relaxed_in": "r²SCAN+rVV10", "starting_structure": "a calculated one from the Alexandria database"}, "ground_state": {"method": "r²SCAN+rVV10", "program": "our DFT code", "energy_above_hull_meV_per_atom": 18, "magnetic_order": "ferromagnetic"}, "notes_on_the_results": {"notes": ["The remaining notes are on the crystal's structure and ground state.", "Another structure of this formula, one built by analogy with a form of Ag₃PuCl₈, in space group R-3m, lies 17 meV per atom below the crystal.", "The ground state leaves out spin–orbit coupling, which is strong on Ru, and can change or remove the moments, and with them the order and any gap."]}, "run_times": {"this_property": ["Our DFT code, r²SCAN+rVV10 single point with Bader charges (12 atoms, 384 k-points, spin-polarised): 1.8 min on 16 vCPUs (Intel Xeon)."]}}